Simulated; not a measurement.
{"formula": "C", "space_group": "Fd-3m", "property": "point defect", "of": {"defect": "Br on C's site"}, "method": {"name": "DD-RSH-CAM supercell at one k-point, with the atoms relaxed from where r²SCAN left them after a search in PBEsol, and corrected for its size, with r²SCAN's changes of energy in a larger supercell of 280 atoms", "program": "VASP 6.6.1, with our DFT code for the band gap and the permittivities, and pydefect 0.10.1 for the correction", "known_error": "This sort of defect wasn't checked systematically, but donors' levels deeper than 0.1 eV were 0.4 eV from measured ones on average, and anion vacancies' 0.2 eV; those tests had no larger supercell and no relaxation in the hybrid. This method failed a later check on impurities of many sorts, though it would have passed without the cases in Ge. It missed 6 of 24 measured levels, and we allowed at most a fifth. With each missed one put at a band edge, it was off by 19% of the gap on average, and a guess of mid-gap by 28%. That leaves out 82 more, which it hadn't settled or hadn't been run for. Of the 17 in hosts other than Ge it missed 3, and was off by 14%, against that guess's 25%."}, "notes": ["Each charge's spin was chosen at a k-point that splits degenerate levels, and in PBEsol unless another came close there, so a higher one may be the true one. Only the nearest neighbours are listed, so longer bonds may be left out.", "The remaining notes are on the crystal's structure and ground state.", "A real form can lie above another if it is made at high pressure or temperature. DFT can also misrank two forms, as r²SCAN puts rutile above anatase, and hcp Co above bcc.", "The gap in r²SCAN is typically 20 to 30% too narrow, by our tests."], "caution": "Some of these results are doubtful; see the notes after them.", "values": {"host_band_gap_eV": 5.57, "stable_charges": [3, 2, 1, 0, -1], "transition_levels": [{"charges": "+3/+2", "above_valence_band_eV": 0.62, "below_conduction_band_eV": 4.96}, {"charges": "+2/+1", "above_valence_band_eV": 1.78, "below_conduction_band_eV": 3.79}, {"charges": "+1/0", "above_valence_band_eV": 3.21, "below_conduction_band_eV": 2.37}, {"charges": "0/-1", "above_valence_band_eV": 4.38, "below_conduction_band_eV": 1.19}], "capture_of_a_carrier": {"charge_before": 0, "captures": "hole", "zero_phonon_line_eV": 3.21, "relaxation_energy_eV": 0.6, "mean_phonon_energy_meV": 78, "huang_rhys_factor": 7.7, "classical_barrier_to_nonradiative_capture_eV": 2.82, "emission_peak_if_radiative_eV": 2.6, "emission_width_at_300_K_eV": 0.54}}, "structure": {"origin_choice": 2, "cell": {"a": 3.56}, "sites": [["C", "8a", 0.125, 0.125, 0.125]], "relaxed_in": "r²SCAN", "starting_structure": "a measured one from the Crystallography Open Database"}, "ground_state": {"method": "r²SCAN", "program": "our DFT code", "energy_above_hull_meV_per_atom": 113, "magnetic_order": "none"}, "notes_on_the_results": {"notes": ["Charges from +3 to −3 were calculated, in a supercell of 128 atoms whose images lie 10.1 Å apart. There, at one mean-value k-point, away from Γ, VASP relaxed 25 defect structures with PBEsol, and then, with r²SCAN, the best at each charge that the defect held. A relaxation stops, often at its first step in the second functional, once it is predicted to gain under 4 meV more in the first or 8 meV in the second, and that gain is counted. One that runs out of steps may have up to 50 meV left. The size correction (after Kumagai and Oba) uses a static permittivity of 5.8.", "VASP then relaxed the perfect cell and seven of the defect's structures in DD-RSH-CAM, on the same lattice. The perfect cell's atoms hardly moved. The valence-band top is the perfect cell's highest level, moved by r²SCAN's step from its k-point to the true top, and the gap of 5.6 eV is DD-RSH-CAM's by our DFT code. DD-RSH-CAM's share of exact exchange falls from 100% at short range to 17% at long range, which is the inverse of the crystal's electronic permittivity, and is half way between at 0.3 Å.", "With r²SCAN, VASP also relaxed the states that are stable or nearly so in a larger supercell, of 280 atoms whose images lie 12.8 Å apart, and corrected them likewise. That changed their energies by −0.23 eV at +3, −0.13 eV at +2, −0.11 eV at +1, −0.11 eV at 0, −0.31 eV at −1 and −0.56 eV at −2. DD-RSH-CAM wasn't run in that cell, and its energies at those charges are given the same changes. A still larger cell might move a level by up to as much again, either way.", "As the Fermi level rises through the gap, the defect's charge goes from +3 to +2, then +1, then 0, then −1. (+3/+2) lies 0.62 eV above the valence-band top and 4.96 eV below the conduction-band bottom. (+2/+1) lies 1.78 eV above the valence-band top and 3.79 eV below the conduction-band bottom. (+1/0) lies 3.21 eV above the valence-band top and 2.37 eV below the conduction-band bottom. (0/−1) lies 4.38 eV above the valence-band top and 1.19 eV below the conduction-band bottom.", "Counting from the valence-band top, the study from r²SCAN's energies, in HSE06's gap of 5.3 eV, has (+3/+2) at 0.38 eV; (+2/+1) at 1.60 eV; (+1/0) at 3.05 eV; (0/−1) at 4.11 eV. That puts (+3/+2) 4.92 eV, (+2/+1) 3.70 eV, (+1/0) 2.26 eV and (0/−1) 1.19 eV below HSE06's conduction-band bottom.", "At a charge of +3, it has 4 C at 1.83 Å, where C had 4 C at 1.54 Å. At a charge of +2, with one unpaired electron and 74% of the atoms' spin on two C and one Br, it has 4 C at 1.82 to 1.88 Å, where C had 4 C at 1.54 Å. At a charge of +1, it has 4 C at 1.83 to 1.94 Å, where C had 4 C at 1.54 Å, and lies 0.3 Å off the site. At a charge of 0, with one unpaired electron and 72% of the atoms' spin on one C and one Br, it has 4 C at 1.83 to 2.06 Å, where C had 4 C at 1.54 Å, and lies 0.3 Å off the site. At a charge of −1, with two unpaired electrons and 73% of the atoms' spin on one Br and two C, it has 4 C at 1.82 to 2.07 Å, where C had 4 C at 1.54 Å, and lies 0.3 Å off the site.", "The defect's own relaxation in DD-RSH-CAM gained 0.01 eV at +3, 0.02 eV at +2, 0.01 eV at +1, 0.03 eV at 0, 0.01 eV at −1, 0.01 eV at −2 and 0.01 eV at −3.", "At a charge of 0 the defect can capture a hole from the valence-band top, which frees 3.21 eV. The atoms then move, by 2.2 amu^½ Å in mass-weighted distance, and give 0.60 eV to phonons, so the emission peaks at 2.60 eV. By the forces that set off that motion, the phonons' mean energy is 78 meV, and so the Huang–Rhys factor is 7.7. That makes the band 0.51 eV wide at half its height in the cold, and 0.54 eV at 300 K. The two states' parabolas cross 2.8 eV up, which is the classical barrier to capture without light. Any error in DD-RSH-CAM's gap passes into these energies. Stiff modes rule the phonons' mean energy, so the Huang–Rhys factor is a lower bound. This hybrid's light wasn't checked against measurement.", "The functionals r²SCAN, HSE06 and DD-RSH-CAM agree that this defect can turn positive (a donor level) or negative (an acceptor level), and that it is stable at a charge of +3, +2, +1, 0 and −1. A level counts here however deep it is, and needn't dope the crystal. Of the levels that can be compared, (+3/+2) differs most: r²SCAN, HSE06 and DD-RSH-CAM put it 7%, 8% and 11% of the way up their gaps, and differ by 4% of the gap. These results aren't independent: each hybrid starts from r²SCAN's structures and spins and tries no other charge, and r²SCAN takes HSE06's band edges.", "Across a series of dopants on C's site in this crystal, r²SCAN, HSE06 and DD-RSH-CAM agree on the trend of the levels that all three give as values. Among 16 dopants, 226 pairs of those levels have the same charges and lie at least 5% of the gap apart in some functional, and all three put 226 of these pairs in the same order. That leaves out any level that one of them doesn't settle, on which they may agree less. On whether a dopant can turn positive, negative, both or neither anywhere in the gap, they agree for 14 of the 15 whose stable charges all three give.", "The remaining notes are on the crystal's structure and ground state.", "Another structure of this formula, a measured one (COD 1200018) in space group R-3m, whose strongest bonds, judged by their lengths, form layers, lies 113 meV per atom below the crystal."]}, "run_times": {"this_property": ["Our DFT code, r²SCAN DFPT permittivity and Born charges with their ground state (2 atoms, 9×9×9 k-mesh, further k-points of its own for the field's response): 3 s on 4 vCPUs (Intel Xeon 6975P-C).", "Our DFT code, RPA@r²SCAN dielectric matrix at one q-point with its ground state (2 atoms, 3×3×3 k-mesh, 101 empty bands, 150 eV screening cutoff): 1 s on 4 vCPUs (AMD EPYC).", "Our DFT code, DD-RSH-CAM single point (2 atoms, 432 k-points): 1 s on 16 vCPUs (AMD EPYC).", "Our DFT code, DD-RSH-CAM's screened stand-in single point with band energies (2 atoms, 432 k-points, bands at 2 k-points): 2 s on 16 vCPUs (AMD EPYC).", "Our DFT code, r²SCAN single point (2 atoms, 9×9×9 k-mesh): 3 s on 4 vCPUs (AMD EPYC).", "Our DFT code, HSE06 single point with band energies (2 atoms, 432 k-points, bands at 2 k-points): 3 s on 16 vCPUs (Intel Xeon).", "Our DFT code, r²SCAN single point with band energies (2 atoms, 12×12×12 k-mesh, bands at 4 k-points): 2 s on 4 vCPUs (AMD EPYC).", "Our DFT code, r²SCAN DFPT Γ-point phonons, permittivity and Born charges with their ground state (2 atoms, 9×9×9 k-mesh, further k-points of its own for the field's response): 4 s on 4 vCPUs (AMD EPYC).", "pydefect, finite-size charge corrections, 42 runs: 1 to 3 s each on 4 vCPUs, summing to 88 s.", "Its runs, timed or not, include those on the perfect crystal, and the semilocal search for the defect's structures."]}}